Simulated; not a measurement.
{"step": "SiH3SiHSiH3* → SiH3SiH* + SiH3*", "face": "HfSi(210)", "about": "Part of a network of reactions for the thermal atomic layer deposition of HfSi on itself. The slab was cut from the crystal at rev-vdW-DF2's lattice (a = 6.878, b = 3.778, c = 5.234 Å), and is 6.0 Å thick, with its lowest 42% of atoms held and Si outermost. In rev-vdW-DF2 it had the lowest surface energy of 39 endings of 9 low-index faces that aren't polar, each in its smallest cell, at chemical potentials midway between those of the film's equilibria with its two neighbouring solids. In rev-vdW-DF2's tests of this slab with Cl, CO and an adatom, a finer k-mesh than the energies' moved an energy of adsorption by up to 0.004 eV (0.2%), a wider cell (where the site was the same) by 0.009 eV (0.5%), and more held layers by 0.07 eV (4.1%), where the percentages are of those energies' mean size.", "method": "Plane-wave PAW DFT in our DFT code. rev-vdW-DF2 made the structures and vibrations, from starts that learned potentials proposed, and r²SCAN+rVV10, optB88-vdW and RPBE are single points on those structures. optB88-vdW is close kin to rev-vdW-DF2, so their agreement shows little, and RPBE has no dispersion, so it binds large fragments too weakly. A star marks what is adsorbed. Each fragment is alone in its cell on a clean face, where a film that grows is crowded and rough. Energies are electronic, with no zero-point energy unless they say so. The slab is Hf24Si24, with its lowest 20 atoms held, in a cell of 1.07 nm² by 22.5 Å, with a dipole correction. Its k-mesh is 2×2 shifted for structures and 3×3 for energies, which are extrapolated from a Gaussian smearing of 0.2 eV. Each energy had a search for lower electronic states. rev-vdW-DF2's also tested for a magnet, and the other methods have spin only where it found one. Wavenumbers are with the slab held still, so by the reduced mass the stretch of a bond to one of its atoms is too low, by up to about half where that atom is much the lighter. Reactants and products are each at their lowest found, and apart, from runs that aren't among those timed here. Atoms count as bonded within 1.22 times the sum of their covalent radii plus 0.1 Å, and hollows of different stacking aren't told apart.", "search": "The learned potential PET-MAD began 18 scans and 40 guesses with the bonds half made, and refined the lowest, which it also tried at 24 other places. Another learned potential climbed from 32 copies of the lowest tops. DFT tried 4 of the lowest paths, and a lower one may exist. Moves between sites and conformers are taken to be faster than the step. One calculator jumped between all these structures, which is the likely cause of any warning on its trajectory's energy.", "known_errors": ["Against 15 barriers of small molecules on Ru, Rh, Ir and NiAl, derived from measurements (three are those of functionals that match molecular beams, one of them RPBE), the mean absolute error was 0.41 eV (46% of the mean size) in rev-vdW-DF2, 0.50 (55%) in r²SCAN+rVV10, 0.35 (39%) in optB88-vdW and 0.16 (18%) in RPBE. On average rev-vdW-DF2 put the 7 from the gas 0.56 eV (77%) too low, the 5 splittings on the surface 0.29 eV (31%) too low and the 3 recombinations 0.28 eV (22%) too high. In rev-vdW-DF2, 29 differences between them of over 0.2 eV (0.87 on average) were 58% off, and 86% had the right sign. So rev-vdW-DF2 missed our pass mark (0.2 eV and 25%, with differences under 50% off and 85% right in sign). RPBE met it. Trends between faces are barely tested. No measured case had a halogen, a precursor or a large ligand, or was on Mo or a silicide.", "A random 162 steps were searched again on PET-MAD alone, about three times as hard and from another seed. In rev-vdW-DF2 its top was over 0.1 eV lower (about 14% of a typical barrier) in 24, and that much higher in 11. Only 10 of the lower ones were converged saddles that lead to the products, and those were at most 0.5 eV lower.", "As a test of the program alone, VASP made r²SCAN+rVV10 single points on the same structures for 1099 steps of smaller fragments without spin. Its barriers differed from our DFT code's by a mean 0.004 eV (0.6% of their mean size), and by at most 0.03."], "outcome": "The top is a saddle that was converged on DFT's forces, with a negative curvature along its mode. DFT relaxations from its two sides gave the structures before and after it. Those could stop at 0.05 eV/Å, so either may be a shelf and no true minimum. The Si–Si distance is already 3.20 Å in the minimum before this saddle, which is past what counts as a bond. DFT also followed that first stretch, and its top lies 0.28 eV lower in rev-vdW-DF2, though that is no converged saddle.", "top_above_the_reactants_eV": {"rev-vdW-DF2": 0.47, "r²SCAN+rVV10": 0.55, "optB88-vdW": 0.52, "RPBE": 0.62, "range": "0.15 eV, 28% of their mean size (0.08 eV without RPBE)"}, "reaction_energy_eV": {"rev-vdW-DF2": -0.1, "r²SCAN+rVV10": -0.17, "optB88-vdW": -0.07, "RPBE": -0.08, "range": "0.10 eV, 95% of their mean size (0.10 eV without RPBE)", "signs": "agree"}, "rates": {"about": "By transition-state theory, at kT/h over the highest in free energy of the top and the two sides, with no tunnelling, diffusion or count of equivalent paths. Where two fragments meet, a constant is per site, and is to be multiplied by both coverages. The adsorbate's atoms vibrate harmonically on a rigid slab, with imaginary modes and those under 50 cm⁻¹ raised to that, which understates the entropy of what is loosely bound.", "°C": [200, 300, 400], "forward": {"rev-vdW-DF2_zero_point_change_to_the_top_eV": -0.04, "rev-vdW-DF2_prefactor_over_the_top_at_300_°C_per_s": "3.3e+12", "log10_rate_constant_per_s": {"rev-vdW-DF2": [7.9, 8.7, 9.3], "r²SCAN+rVV10": [7.0, 8.0, 8.7], "optB88-vdW": [7.3, 8.3, 8.9], "RPBE": [6.4, 7.5, 8.2], "range": [1.5, 1.2, 1.1], "range_without_RPBE": [0.9, 0.7, 0.6]}}, "backward": {"rev-vdW-DF2_zero_point_change_to_the_top_eV": -0.03, "rev-vdW-DF2_prefactor_over_the_top_at_300_°C_per_s": "8.2e+12", "log10_rate_constant_per_s": {"rev-vdW-DF2": [7.1, 8.1, 8.8], "r²SCAN+rVV10": [5.5, 6.8, 7.7], "optB88-vdW": [6.9, 7.9, 8.7], "RPBE": [5.8, 7.0, 7.9], "range": [1.6, 1.3, 1.1], "range_without_RPBE": [1.6, 1.3, 1.1]}}}, "in_rev-vdW-DF2": {"apart": {"SiH3SiHSiH3*": "Si to 2 Hf and 1 Si; H to 1 Hf (×3); Si to 3 Hf and 1 Si; Si to 1 Hf", "SiH3*": "Si to 2 Hf and 1 Si; H to 1 Hf (×2)", "SiH3SiH*": "Si to 2 Hf and 1 Si; Si to 2 Hf; H to 1 Hf"}, "along_the_path": {"before": {"eV_against_the_top_on_the_structures_mesh": -0.28, "parting_Si1–Si5_Å": 3.2, "bonded": "Si to 2 Hf and 1 Si (×2); H to 1 Hf (×4); Si to 2 Hf"}, "top": {"eV_against_the_top_on_the_structures_mesh": 0.0, "parting_Si1–Si5_Å": 4.01, "bonded": "Si to 2 Hf and 1 Si; H to 1 Hf (×4); Si to 2 Hf and 2 Si; Si to 2 Hf"}, "after": {"eV_against_the_top_on_the_structures_mesh": -0.12, "parting_Si1–Si5_Å": 4.76, "bonded": "Si to 2 Hf and 1 Si; H to 1 Hf (×4); Si to 2 Hf and 2 Si; Si to 2 Hf"}}, "at_the_top": {"bonds_to_the_slab_Å": {"Si1–Si(s)": [2.34], "Si1–Hf(s)": [2.79, 2.8], "H2–Hf(s)": [2.13], "H4–Hf(s)": [2.09], "Si5–Hf(s)": [2.73, 2.77], "Si5–Si(s)": [2.76, 2.79], "H6–Hf(s)": [2.02], "Si7–Hf(s)": [2.8, 2.88], "H10–Hf(s)": [2.0]}, "own_bonds_Å": {"Si1–H2": 1.58, "Si1–H3": 1.49, "Si1–H4": 1.58, "Si5–H6": 1.61, "Si5–Si7": 2.73, "Si7–H8": 1.51, "Si7–H9": 1.5, "Si7–H10": 1.64}, "bader_charge_e": -1.26, "bader_charges_e": {"Si1": 1.49, "Si5": 0.23, "Si7": 1.53}, "work_function_eV": {"clean": 4.4, "with_it": 4.54}, "d_band_centre_of_the_bonded_atoms_when_clean_eV": 1.41, "largest_move_of_a_slab_atom_Å": 0.17, "wavenumbers_cm-1": "112i 89 140 157 187 197 242 252 296 340 410 441 464 471 520 602 643 786 887 1060 1140 1181 1278 1454 1461 1601 1664 2062 2110 2151", "structure_Å": "Si1 0.00 0.00 1.53; H2 -1.56 -0.23 1.62; H3 0.33 0.30 2.95; H4 0.88 -1.29 1.27; Si5 -0.02 4.01 1.44; H6 1.58 3.91 1.55; Si7 -2.73 3.89 1.72; H8 -2.94 2.59 2.45; H9 -2.42 4.93 2.76; H10 -4.31 4.30 1.56; Hf(s) 1.00 -1.12 -0.82; Hf(s) -2.01 0.23 -0.41; Si(s) 0.28 1.70 -0.04; Si(s) 0.21 5.78 -0.69; Hf(s) -1.46 3.58 -0.84; Hf(s) 2.01 3.80 -0.42; Hf(s) -4.33 4.87 -0.36"}}, "run_times": ["a search for a fragment's poses with the learned potential PET-MAD (58 atoms): 342 s on 16 vCPUs (AMD EPYC).", "a search for a step's saddles with the learned potential PET-MAD (58 atoms): 304 s on 16 vCPUs (AMD EPYC).", "rev-vdW-DF2 search for a saddle and its ends in our DFT code, with the learned potential PET-MAD choosing the steps, 3 runs (58 atoms): 203 to 1,538 s each on 16 vCPUs (AMD EPYC).", "rev-vdW-DF2 relaxation of a slab in our DFT code (48 atoms): 69 s on 16 vCPUs (Intel Xeon).", "rev-vdW-DF2 single point on a slab in our DFT code, with a search for lower electronic states, 3 runs (48 to 58 atoms): 25 to 248 s each on 16 vCPUs (AMD EPYC, Intel Xeon).", "r²SCAN+rVV10 single point on a slab in our DFT code, with a search for lower electronic states, 2 runs (48 to 58 atoms): 90 to 192 s each on 16 vCPUs (AMD EPYC, Intel Xeon).", "optB88-vdW single point on a slab in our DFT code, with a search for lower electronic states, 2 runs (48 to 58 atoms): 50 to 71 s each on 16 vCPUs (AMD EPYC, Intel Xeon).", "RPBE single point on a slab in our DFT code, with a search for lower electronic states, 2 runs (48 to 58 atoms): 24 to 68 s each on 16 vCPUs (AMD EPYC, Intel Xeon).", "searches for saddles and their ends with a learned potential, and not DFT (58 atoms): 23 s on one shared H100.", "rev-vdW-DF2 force constants of an adsorbate by finite differences in our DFT code, 2 runs (58 atoms): 367 to 598 s each on 16 vCPUs (Intel Xeon)."]}